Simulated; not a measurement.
{"film": "amorphous In–W–Zn oxide (In:W:Zn = 3:1:2)", "defect": "one added H", "method": "Plane-wave PAW DFT in our DFT code, at the one k-point (¼, ¼, ¼) and at the film's own fixed lattice. r²SCAN found the structures, with the middle of a smooth cutoff at 330 eV in the searches and then at 540 eV. HSE06, DD-PBE0 and HISS are single points at those structures, at 510 eV. DD-PBE0 has 1/ε∞ = 0.254 of exact exchange, by the film's calculated ε∞, and HISS is a double range-separated hybrid. An even number of electrons was relaxed without spin, and then tested for a lower magnetic state in r²SCAN, but in the hybrids' single points only at saddles with a narrow gap, and where W has about a fifth or more of r²SCAN's highest filled level. \"HSE06, relaxed\" is no single point, but has each structure converged again in HSE06. At each charge DFT relaxed starting structures about the site, and for a full shell that stayed there a learned potential proposed more. The lowest form at the site was taken, which needn't be the lowest in the cell. Where hops were searched, it then settled, step by step, into any lower minimum that it reaches with its electrons kept, either over less than 0.2 eV or, if that minimum is no hop away, by a way no higher than its lowest hop. Values are for the settled form unless they say otherwise. No search was made for single electrons on one or two W ions, which r²SCAN may not hold. H was searched throughout one sphere, of radius 3.5 Å about an O, so its forms lie at different places. At +1 it's a hydroxyl. At −1 it was searched as H⁻ on metal, and separately as a hydroxyl beside two electrons that metals trap within 4.2 Å of the H, and a level takes the lower of those in each method unless it says otherwise. That second search mostly began by drawing two metals together as the O between them made way, or by making room for a lone pair on any Sn, Sb or Ge. It had no learned potential, hops or settling, so how fast its form arises is unknown, and charge 0 wasn't started from it. A formation energy has the Fermi level at the conduction edge, counts O from ½O₂ and H from ½H₂ at rest, and has Kumagai and Oba's correction for a charge's images. A level (q/q′) is the Fermi level at which those charges tie. Levels are counted from the same method's conduction edge in the perfect cell, with its atoms at rest, so a negative one is in the gap and a positive one in the band. A hop moves an O or H by over 1.5 Å to another site, or changes what an H is bonded to. It keeps any trapped electrons at every minimum and saddle on its way, and in r²SCAN has a barrier back of at least 0.15 eV. Its barrier is r²SCAN's highest saddle over the start, with no zero-point energy or correction for images. Where it has several, those within 0.1 eV of that one were tested too, and some lower ones, as where its prefactor is large. Its rate adds the waiting time over any of them that lengthens the wait by a quarter or more in some method. An untested one may still be the slowest. A rate is along that one way, and counts no time in any minimum but the start. A hop's end may fall further. A single hop may be undone, so these aren't the activation energies of diffusion. Rates are from harmonic transition-state theory with quantum modes and no thermal expansion, times Skodje and Truhlar's tunnelling factor for a parabolic barrier. A prefactor is one saddle's rate divided by exp(−barrier/kT), so it includes the zero-point energy, which the barrier leaves out. Every method's rate has r²SCAN's prefactor, in which any other mode within 15 cm⁻¹ of zero counts as 15. A site that has no such form, as one that traps nothing, has no value. A hop is a site's lowest of its sort in r²SCAN, even where the defect would sooner ionise. A site has no value where none of that sort was converged, and may have none where its search suggests a lower one, so those that have one needn't be typical. Nor has it one in a method in which the hop is shallow, with a filled level at its start or a counted saddle over the conduction edge or within 0.3 eV of it. Two sites of a cell that give the same values, as where they lead to one form, count once. Each quantity is over the sites that have it in all the methods shown, and a method that lacks over a fifth of its sites isn't shown. Sites are grouped by the metals about the vacant site, the hydroxyl's O or the hydride, and for a level about the O that was taken out.", "film's_making": "The film is modelled by 6 cubic and periodic cells of 155 atoms, with no surface and no hydrogen of their own. They're fully oxidised (In at +3, W at +6, Zn at +2), so no cation dopes them, and they have no carriers. A learned potential cooled each from a melt, at 30 K/ps from 1,900 to 700 K, at no pressure. Its cations began mixed at random, and cells so small can't show whether they would separate. r²SCAN relaxed the cells to zero pressure, though a cube keeps a shear stress, mostly of 1 to 2 GPa, and aged them: it put a vacancy (neutral, and +2) or a proton at each O, or a hydride beside each metal atom, relaxed, undid that and relaxed again, and kept forms that were over 0.04 eV lower with no O–O or metal–metal bond. A wider search can still find lower ones. A sputtered or ALD film isn't made so, and its structure may differ.", "known_errors": {"levels": "A random sample of defects was repeated, across some tens of amorphous oxides of In or Sn with various other cations. At the same structures, 34 r²SCAN levels differed in VASP by 0.03 eV, and 70 formation energies by 0.05 (root mean squares; 2 and 4% of the gap). From each method's conduction edge, 136 levels lay on average 0.53 eV higher in r²SCAN than in the RPA with G₀W₀'s edge, and 0.38 higher in HSE06 (20 and 14% of G₀W₀'s gap). DD-PBE0's and HISS's differed from the RPA's by 2 and 4% of it (root mean squares), though their gaps are 19 and 23% wider. None of those was a one-electron level, or that of a hydroxyl's own search. At 16 sites in ten oxides with other cations than In, Ga and Zn, about 50% more starts were added to r²SCAN's search for a hydroxyl at −1. Fourteen kept their energy within 0.05 eV. One came out 0.09 eV higher, and one 0.74 lower, which lowers its level by about a third of r²SCAN's gap. The following tests are of the same methods in amorphous In–Ga–Zn oxides. At 34 sites r²SCAN's search was repeated with twice the effort and another seed. Of their 60 forms, 49 kept their energy within 0.05 eV. Seven came out lower, by up to 0.4 eV (about 30% of r²SCAN's gap), and four higher, by up to 0.75. Forms in five compositions were relaxed again in cells eight times as large, in r²SCAN at the lower cutoff and with no new search. Some bare vacancies then gave their electrons to the band, and fell by 0.4 to 1.5 eV (30% of r²SCAN's gap or more), so the small cell can hold forms that a film wouldn't. They were all three neutral ones whose filled level lay within 0.3 eV of the conduction edge, three of 13 from there to 0.7, and seven of nine at +1 within 0.6, but none of 13 deeper forms. With electrons kept at the defect, 39 levels moved by 0.05 eV (root mean square; 4% of that gap), and 81 formation energies by 0.06, but 20 others, in which more than five atoms move over 0.5 Å, by 0.18 (15%). Those tests were made before the hydroxyl was searched at −1. With about twice the starts its energy stayed within 0.05 eV at 17 of 24 sites, fell at six, by up to 0.3 eV (about 25% of r²SCAN's gap), and rose at one, by 0.4. A site then also starts from the whole cell's other minima, which lowered about one in eight, by a median of 0.3 eV and up to 1.2. Others may be missed by as much. In cells eight times as large, 20 forms with two electrons trapped beside one H were relaxed again too. Five of the nine whose filled level lay over r²SCAN's conduction edge or within 0.3 eV of it gave them to the band, but none of 11 deeper ones. With their electrons kept, their levels moved by 0.05 eV (root mean square; 3% of r²SCAN's gap). With the hydroxyl, 13 r²SCAN levels differed in VASP by 0.02 eV (2% of the gap), and 11 lay on average 0.57 eV over the RPA's, HSE06's 0.36 over, DD-PBE0's 0.04 under and HISS's 0.06 over (19, 12, 1 and 2% of G₀W₀'s gap). The correction for images puts its whole charge at the H, which by a model of two point charges lowers its level by about 0.02 eV.", "hops": "A random sample of defects was repeated, across some tens of amorphous oxides of In or Sn with various other cations. At the same structures, 55 r²SCAN barriers differed in VASP by 0.04 eV (root mean square; 5% of their mean). Against the RPA at the same structures, 227 barriers differed by 14% of their mean in r²SCAN, 8% in HSE06, 7% in DD-PBE0 and 18% in HISS (root mean squares). On average r²SCAN's were 7% lower, and HISS's 7% higher. The following tests are of the same methods in amorphous In–Ga–Zn oxides, and not in this film. At 34 sites r²SCAN's search was repeated with twice the effort and another seed. Of their 50 lowest barriers, 37 stayed within 0.05 eV. The rest moved by a median of 24%, and three several-fold, mostly as the defect began in another form. At the full cutoff and with opposite finite differences, 12 hops' r²SCAN prefactors moved by 0.08 of a decade (root mean square; 20%), but the harmonic approximation itself wasn't tested. Converged again in cells eight times as large, in r²SCAN at the lower cutoff, 61 barriers moved by 0.10 eV (root mean square; 12% of their mean), and most where the defect rearranges the film widely. Nine more had saddles whose filled level lay over r²SCAN's conduction edge or within 0.3 eV of it, and at least four of those ionised. Even with their electrons kept at the defect, the nine fell by 25% on average (17% in HSE06 at those structures), and two by over 75%. "}, "lab_check": {"levels": "Nothing that this method gives for defects in this film has been checked against measurements. Against six measured amorphous oxides with Sn or Mg, HSE06's gaps were on average 31% too narrow, and HISS's and DD-PBE0's 12 and 15% off (root mean squares). What follows is of the same method in oxides of In, Ga and Zn alone. We found no measured thermodynamic level or formation energy of this defect in an amorphous film, so those and their trends with composition are unchecked. r²SCAN and HSE06 make H a shallow donor in crystalline ZnO, In₂O₃ and β-Ga₂O₃, as H or muonium is observed to be, while DD-PBE0 and HISS put its (+1/−1) level 0.3 eV under β-Ga₂O₃'s conduction edge. In dense amorphous InGaZnO₄ each method makes the lowest H⁺ stabler than the lowest H⁻ up to the conduction edge, in all eight cells, and in HSE06 no neutral atom was stable at any of 58 sites, as measured carriers and muons imply. A hydroxyl beside two trapped electrons, which was searched after that check, is stabler than the cell's lowest H⁺ at the edge in one of them in DD-PBE0 and HISS, and in none in r²SCAN or HSE06. With no bar set, H⁻'s filled level there (at the 50 or so sites where it stood out from the valence band) was on average 27% shallower in HSE06 than a measured state that grows with H but may be OH's, and 3 to 6% deeper in HISS and DD-PBE0. Five of hydrogen's harmonic wavenumbers in crystalline ZnO and In₂O₃ were 5.3% from measured ones in r²SCAN (root mean square, with the stretches' anharmonicity taken out), which just misses our bar of 5%. HSE06's gap of amorphous InGaZnO₄ is 21% under measured ones, and DD-PBE0's and HISS's are 8 to 9% over.", "hops": "Nothing that this method gives for defects in this film has been checked against measurements. Against six measured amorphous oxides with Sn or Mg, HSE06's gaps were on average 31% too narrow, and HISS's and DD-PBE0's 12 and 15% off (root mean squares). What follows is of the same method in oxides of In, Ga and Zn alone. We found no measurement of single hops in a film, or of H⁻'s, so only H⁺'s long-range diffusion was tested. For H⁺ in crystalline In₂O₃, HSE06's diffusivity at 450 °C was 6 times the measured one, within our bar of 30 times, but its activation energy was 44% (0.21 eV) too high, which misses our bar of 25%. In amorphous InGaZnO₄, HSE06's diffusivity (a geometric mean of eight cells) was off from four measured ones by a factor of 12 (from the logarithms' root mean square), within the bar of 30, being about 12 times too low at 100 °C and 19 times too high at 400. Its activation energy was 54% (0.44 eV) over the slope through those four, which misses the bar of 25%, and the other methods' were 46 to 68% over. The search was widened after the first comparison, in which HSE06 had a factor of 14 and 61%. The four are from one study, by way of a later paper's figure, of films rich in H whose ratio we took to be 1:1:1, and don't lie on one line: deuterium's slope up to 200 °C is 0.89 eV, and H's from 300 °C is 1.29. In crystalline ZnO, where we set no bar as measured slopes disagree, HSE06's diffusivity at 300 °C was about 85 times two measured ones, which traps may lower. Models of films' anneals and transistors' drift that were built on like calculations have missed their tests against measurements."}, "density_g/cm³": 6.67, "sites": "18 in 6 cells, each chosen at random, apart from its cell's others", "of_which_are_in_a_lower_form_of_their_cell,_to_which_the_defect_led,_and_needn't_be_typical": 2, "mean_gap_eV": {"r²SCAN": 1.83, "HSE06": 2.92, "DD-PBE0": 3.67, "HISS": 3.8, "HSE06, relaxed": 2.98}, "sites_that_trap_no_further_electrons_in_r²SCAN,_which_alone_searched_them": 0, "other_sites_by_their_stable_charge_at_the_conduction_edge,_before_any_hop": {"r²SCAN": {"+1": 15, "−1": 3}, "HSE06": {"+1": 12, "−1": 6}, "DD-PBE0": {"−1": 17, "+1": 1}, "HISS": {"−1": 16, "+1": 2}, "HSE06, relaxed": {"+1": 9, "−1": 8}}, "sites_whose_lowest_way_out_found_in_r²SCAN_is_to_ionise,_by_charge": {"−1": 2}, "the level (+1/−1) from the conduction edge, in eV": {"sites": 17, "mean": {"r²SCAN": 0.26, "HSE06": 0.03, "DD-PBE0": -0.3, "HISS": -0.24, "HSE06, relaxed": 0.0}, "standard_deviation": {"r²SCAN": 0.23, "HSE06": 0.24, "DD-PBE0": 0.24, "HISS": 0.26, "HSE06, relaxed": 0.24}, "least": {"r²SCAN": -0.24, "HSE06": -0.49, "DD-PBE0": -0.83, "HISS": -0.83, "HSE06, relaxed": -0.49}, "most": {"r²SCAN": 0.66, "HSE06": 0.39, "DD-PBE0": 0.05, "HISS": 0.11, "HSE06, relaxed": 0.37}}, "the level (+1/−1) from the conduction edge once each charge has made the most downhill of its lowest few hops, if any, in eV": {"sites": 17, "mean": {"r²SCAN": 0.26, "HSE06": 0.03, "DD-PBE0": -0.31, "HISS": -0.25, "HSE06, relaxed": 0.0}, "standard_deviation": {"r²SCAN": 0.24, "HSE06": 0.24, "DD-PBE0": 0.25, "HISS": 0.27, "HSE06, relaxed": 0.25}, "least": {"r²SCAN": -0.24, "HSE06": -0.49, "DD-PBE0": -0.83, "HISS": -0.83, "HSE06, relaxed": -0.49}, "most": {"r²SCAN": 0.71, "HSE06": 0.47, "DD-PBE0": 0.13, "HISS": 0.18, "HSE06, relaxed": 0.44}}, "the formation energy at charge +1, in eV": {"sites": 18, "mean": {"r²SCAN": -0.54, "HSE06": -0.37, "DD-PBE0": -0.03, "HISS": -0.1, "HSE06, relaxed": -0.33}, "standard_deviation": {"r²SCAN": 0.22, "HSE06": 0.21, "DD-PBE0": 0.2, "HISS": 0.23, "HSE06, relaxed": 0.21}, "least": {"r²SCAN": -0.98, "HSE06": -0.82, "DD-PBE0": -0.48, "HISS": -0.5, "HSE06, relaxed": -0.79}, "most": {"r²SCAN": -0.1, "HSE06": -0.01, "DD-PBE0": 0.32, "HISS": 0.35, "HSE06, relaxed": 0.01}, "HSE06's_mean_by_the_metals": {"In2W": "-0.31 at 3 sites", "In2Zn": "-0.30 at 3 sites", "In3": "-0.47 at 4 sites"}}, "the formation energy at charge −1, in eV": {"sites": 17, "mean": {"r²SCAN": -0.05, "HSE06": -0.32, "DD-PBE0": -0.66, "HISS": -0.59, "HSE06, relaxed": -0.34}, "standard_deviation": {"r²SCAN": 0.47, "HSE06": 0.48, "DD-PBE0": 0.49, "HISS": 0.54, "HSE06, relaxed": 0.48}, "least": {"r²SCAN": -1.25, "HSE06": -1.53, "DD-PBE0": -1.87, "HISS": -1.74, "HSE06, relaxed": -1.56}, "most": {"r²SCAN": 0.78, "HSE06": 0.45, "DD-PBE0": 0.11, "HISS": 0.06, "HSE06, relaxed": 0.42}}, "the highest filled Kohn–Sham level with over 8% on H, where that is near or over the valence edge, at charge −1, from the conduction edge, in eV": {"sites": 10, "mean": {"HISS": -3.44, "HSE06, relaxed": -2.7}, "standard_deviation": {"HISS": 0.31, "HSE06, relaxed": 0.25}, "least": {"HISS": -3.68, "HSE06, relaxed": -2.92}, "most": {"HISS": -2.71, "HSE06, relaxed": -2.1}, "note": "It leaves out any site whose level is buried in the valence band in one of these methods, and so may be too shallow."}, "the trapped electrons' Kohn–Sham level, where it's the highest filled one, at charge −1, from the conduction edge, in eV": {"sites": 17, "mean": {"r²SCAN": -0.92, "HSE06": -1.51, "DD-PBE0": -2.22, "HISS": -1.99, "HSE06, relaxed": -1.62}, "standard_deviation": {"r²SCAN": 0.3, "HSE06": 0.35, "DD-PBE0": 0.36, "HISS": 0.41, "HSE06, relaxed": 0.32}, "least": {"r²SCAN": -1.32, "HSE06": -1.96, "DD-PBE0": -2.67, "HISS": -2.52, "HSE06, relaxed": -2.02}, "most": {"r²SCAN": -0.39, "HSE06": -0.9, "DD-PBE0": -1.59, "HISS": -1.26, "HSE06, relaxed": -1.0}, "note": "It leaves out any site whose level is buried in the valence band in one of these methods, and so may be too shallow."}, "the level (+1/−1) from the conduction edge with H⁻ alone at −1, in eV": {"sites": 17, "mean": {"r²SCAN": 0.52, "HSE06": 0.35, "DD-PBE0": 0.01, "HISS": 0.02, "HSE06, relaxed": 0.32}, "standard_deviation": {"r²SCAN": 0.22, "HSE06": 0.21, "DD-PBE0": 0.21, "HISS": 0.23, "HSE06, relaxed": 0.22}, "least": {"r²SCAN": 0.07, "HSE06": -0.12, "DD-PBE0": -0.47, "HISS": -0.49, "HSE06, relaxed": -0.18}, "most": {"r²SCAN": 0.98, "HSE06": 0.75, "DD-PBE0": 0.41, "HISS": 0.36, "HSE06, relaxed": 0.73}}, "the formation energy at charge −1 with H⁻ alone, in eV": {"sites": 17, "mean": {"r²SCAN": 0.48, "HSE06": 0.31, "DD-PBE0": -0.04, "HISS": -0.07, "HSE06, relaxed": 0.29}, "standard_deviation": {"r²SCAN": 0.37, "HSE06": 0.39, "DD-PBE0": 0.4, "HISS": 0.47, "HSE06, relaxed": 0.39}, "least": {"r²SCAN": -0.13, "HSE06": -0.43, "DD-PBE0": -0.79, "HISS": -1.01, "HSE06, relaxed": -0.48}, "most": {"r²SCAN": 1.43, "HSE06": 1.32, "DD-PBE0": 0.97, "HISS": 1.07, "HSE06, relaxed": 1.31}, "HSE06's_mean_by_the_metals": {"In": "0.04 at 3 sites", "InZn": "0.21 at 7 sites"}}, "the energy at charge −1 of the hydroxyl beside trapped electrons, over H⁻'s, in eV": {"sites": 17, "mean": {"r²SCAN": -0.52, "HSE06": -0.63, "DD-PBE0": -0.62, "HISS": -0.52, "HSE06, relaxed": -0.63}, "standard_deviation": {"r²SCAN": 0.39, "HSE06": 0.41, "DD-PBE0": 0.41, "HISS": 0.44, "HSE06, relaxed": 0.41}, "least": {"r²SCAN": -1.79, "HSE06": -1.97, "DD-PBE0": -1.97, "HISS": -1.86, "HSE06, relaxed": -1.94}, "most": {"r²SCAN": -0.11, "HSE06": -0.2, "DD-PBE0": -0.18, "HISS": -0.01, "HSE06, relaxed": -0.21}}, "the barrier of the lowest hop found at charge +1 (the proton moves to another O), in eV": {"sites": 13, "mean": {"r²SCAN": 0.7, "HSE06": 0.74, "DD-PBE0": 0.74, "HISS": 0.82, "HSE06, relaxed": 0.74}, "standard_deviation": {"r²SCAN": 0.29, "HSE06": 0.31, "DD-PBE0": 0.31, "HISS": 0.34, "HSE06, relaxed": 0.31}, "least": {"r²SCAN": 0.26, "HSE06": 0.27, "DD-PBE0": 0.27, "HISS": 0.32, "HSE06, relaxed": 0.26}, "most": {"r²SCAN": 1.12, "HSE06": 1.27, "DD-PBE0": 1.27, "HISS": 1.34, "HSE06, relaxed": 1.27}, "HSE06's_mean_by_the_metals": {"In2W": "0.48 at 3 sites", "In2Zn": "0.68 at 3 sites", "In3": "0.82 at 3 sites"}}, "log10 of the rate per second of the lowest hop found at charge +1 (the proton moves to another O), at 100 °C": {"sites": 13, "mean": {"r²SCAN": 4.8, "HSE06": 4.3, "DD-PBE0": 4.2, "HISS": 3.2, "HSE06, relaxed": 4.3}, "standard_deviation": {"r²SCAN": 3.7, "HSE06": 4.0, "DD-PBE0": 3.9, "HISS": 4.3, "HSE06, relaxed": 4.0}}, "log10 of the rate per second of the lowest hop found at charge +1 (the proton moves to another O), at 250 °C": {"sites": 13, "mean": {"r²SCAN": 7.2, "HSE06": 6.8, "DD-PBE0": 6.7, "HISS": 6.0, "HSE06, relaxed": 6.8}, "standard_deviation": {"r²SCAN": 2.5, "HSE06": 2.7, "DD-PBE0": 2.7, "HISS": 2.9, "HSE06, relaxed": 2.7}}, "log10 of the rate per second of the lowest hop found at charge +1 (the proton moves to another O), at 400 °C": {"sites": 13, "mean": {"r²SCAN": 8.5, "HSE06": 8.2, "DD-PBE0": 8.2, "HISS": 7.6, "HSE06, relaxed": 8.2}, "standard_deviation": {"r²SCAN": 1.8, "HSE06": 2.0, "DD-PBE0": 2.0, "HISS": 2.1, "HSE06, relaxed": 2.0}}, "the barrier of the lowest hop found at charge −1 (H moves among the metals), in eV": {"sites": 15, "mean": {"r²SCAN": 0.89, "HSE06": 0.89, "DD-PBE0": 0.9, "HISS": 0.96, "HSE06, relaxed": 0.9}, "standard_deviation": {"r²SCAN": 0.33, "HSE06": 0.34, "DD-PBE0": 0.34, "HISS": 0.39, "HSE06, relaxed": 0.34}, "least": {"r²SCAN": 0.35, "HSE06": 0.39, "DD-PBE0": 0.4, "HISS": 0.32, "HSE06, relaxed": 0.37}, "most": {"r²SCAN": 1.42, "HSE06": 1.37, "DD-PBE0": 1.37, "HISS": 1.56, "HSE06, relaxed": 1.38}, "note": "In r²SCAN the defect would probably ionise first at 1 of them."}, "log10 of the rate per second of the lowest hop found at charge −1 (H moves among the metals), at 100 °C": {"sites": 15, "mean": {"r²SCAN": 1.1, "HSE06": 1.1, "DD-PBE0": 1.1, "HISS": 0.3, "HSE06, relaxed": 1.1}, "standard_deviation": {"r²SCAN": 4.5, "HSE06": 4.5, "DD-PBE0": 4.5, "HISS": 5.0, "HSE06, relaxed": 4.5}}, "log10 of the rate per second of the lowest hop found at charge −1 (H moves among the metals), at 250 °C": {"sites": 15, "mean": {"r²SCAN": 4.5, "HSE06": 4.5, "DD-PBE0": 4.5, "HISS": 4.0, "HSE06, relaxed": 4.5}, "standard_deviation": {"r²SCAN": 3.2, "HSE06": 3.2, "DD-PBE0": 3.2, "HISS": 3.6, "HSE06, relaxed": 3.2}}, "log10 of the rate per second of the lowest hop found at charge −1 (H moves among the metals), at 400 °C": {"sites": 15, "mean": {"r²SCAN": 6.4, "HSE06": 6.4, "DD-PBE0": 6.4, "HISS": 6.0, "HSE06, relaxed": 6.4}, "standard_deviation": {"r²SCAN": 2.6, "HSE06": 2.5, "DD-PBE0": 2.5, "HISS": 2.8, "HSE06, relaxed": 2.5}}, "the barrier of the lowest hop found at charge −1 (from H on metal to a hydroxyl), in eV": {"sites": 12, "mean": {"r²SCAN": 0.95, "HSE06": 0.98, "DD-PBE0": 1.0, "HISS": 1.16, "HSE06, relaxed": 0.98}, "standard_deviation": {"r²SCAN": 0.27, "HSE06": 0.28, "DD-PBE0": 0.28, "HISS": 0.33, "HSE06, relaxed": 0.28}, "least": {"r²SCAN": 0.61, "HSE06": 0.65, "DD-PBE0": 0.67, "HISS": 0.67, "HSE06, relaxed": 0.65}, "most": {"r²SCAN": 1.44, "HSE06": 1.47, "DD-PBE0": 1.49, "HISS": 1.67, "HSE06, relaxed": 1.46}, "HSE06's_mean_by_the_metals": {"In": "0.99 at 3 sites", "InZn": "1.02 at 5 sites"}}, "log10 of the rate per second of the lowest hop found at charge −1 (from H on metal to a hydroxyl), at 100 °C": {"sites": 12, "mean": {"r²SCAN": 1.2, "HSE06": 0.8, "DD-PBE0": 0.6, "HISS": -1.6, "HSE06, relaxed": 0.8}, "standard_deviation": {"r²SCAN": 3.5, "HSE06": 3.5, "DD-PBE0": 3.5, "HISS": 4.0, "HSE06, relaxed": 3.5}}, "log10 of the rate per second of the lowest hop found at charge −1 (from H on metal to a hydroxyl), at 250 °C": {"sites": 12, "mean": {"r²SCAN": 4.6, "HSE06": 4.3, "DD-PBE0": 4.1, "HISS": 2.6, "HSE06, relaxed": 4.3}, "standard_deviation": {"r²SCAN": 2.5, "HSE06": 2.5, "DD-PBE0": 2.5, "HISS": 2.8, "HSE06, relaxed": 2.5}}, "log10 of the rate per second of the lowest hop found at charge −1 (from H on metal to a hydroxyl), at 400 °C": {"sites": 12, "mean": {"r²SCAN": 6.5, "HSE06": 6.2, "DD-PBE0": 6.1, "HISS": 4.9, "HSE06, relaxed": 6.2}, "standard_deviation": {"r²SCAN": 1.9, "HSE06": 1.9, "DD-PBE0": 1.9, "HISS": 2.2, "HSE06, relaxed": 1.9}}}